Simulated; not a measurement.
{"formula": "Y5AgZn4", "space_group": "P4/mmm", "property": "electric field gradients and quadrupole couplings", "method": {"name": "r²SCAN", "program": "dft", "known_error": "In our tests on 74 crystals, 83 quadrupole couplings of various elements lay typically 10% from the measured ones, and within 25% four times in five, though small ones can be far off."}, "caution": "Some of these results are doubtful; see the notes after them.", "structure": {"cell": {"a": 3.572, "c": 17.92}, "sites": [["Y", "1a", 0, 0, 0], ["Y", "2g", 0, 0, 0.1986], ["Y", "2g", 0, 0, 0.3963], ["Ag", "1d", 0.5, 0.5, 0.5], ["Zn", "2h", 0.5, 0.5, 0.1002], ["Zn", "2h", 0.5, 0.5, 0.2967]], "relaxed_in": "r²SCAN", "starting_structure": "a calculated one from the Alexandria database"}, "values": {"sites": null}, "ground_state": {"method": "r²SCAN", "program": "dft", "energy_above_hull_meV_per_atom": 0, "magnetic_order": "none"}, "notes_on_the_results": {"notes": ["The gradients are for atoms at rest. Vzz is the tensor's principal value of largest size, in 10²¹ V/m², and η its asymmetry. C_Q is the size of eQVzz/h, for ⁶⁷Zn, which has spin 5/2 and Q = +122 mb (Stone, IAEA, INDC(NDS)-0833, 2021). A site's number counts its element's sites in the structure's order. None is given as a value, since a gradient at Zn didn't settle.", "The gradient at Zn1 didn't settle, since its Vzz of about +0.11 changes by 0.05 on a coarser mesh of k-points.", "At Zn2, Vzz = +0.21 along c and η = 0, so ⁶⁷Zn has C_Q = 0.621 MHz and its highest NQR line at 0.186 MHz.", "Vzz at other sites: Y1 −0.36, Y2 +0.74, Y3 −1.03, Ag −1.65.", "At another element's site that isn't called unsure, a coarser mesh of k-points may change the gradient by up to a quarter, or by 0.04 × 10²¹ V/m² where it is small."]}, "run_times": {"this_property": ["r²SCAN single point with electric field gradients, 2 runs (10 atoms): 12 s (900 k-points) and 21 s (1,734 k-points) on 16 vCPUs (AMD EPYC)."]}}